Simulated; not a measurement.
{"formula": "MnCo2", "space_group": "I4/mmm", "property": "optical response and colour of a metal", "method": {"name": "r²SCAN", "program": "dft", "known_error": "In our tests on 21 metals, its reflectance near 633 nm missed the measured one by 4 percentage points in the median, but by 19 to 28 in copper, TiN and AuAl₂, and in an earlier test by 38 in VN."}, "notes": ["The spectrum is that of independent particles, without local fields or spin–orbit coupling. The free electrons' damping isn't calculated, but taken as 0.1 eV. The transitions between bands are smeared by 0.1 eV, and their lifetimes, which would smooth peaks and dips, are left out.", "A reflectance is a flat surface's at normal incidence, and the colour is that of its mirror reflection in daylight. They and ε are means over polarisations. The film is free-standing and has that mean ε, and the sunlight is AM1.5G. The sphere is far smaller than the wavelength, and a value for a range is a mean over photon energy. The dip is the lowest clear local minimum from 390 to 750 nm, and its place is only rough.", "These are the figures of the magnetic order that is given, and can change much with that order. The plasma energy and colour can be far off if the moments are false.", "The lowest plasmon is taken as the first energy at which ε₁ rises through zero with an ε₂ under 2, or under 5 if that zero is sharp. The strongest peak of energy loss can lie far higher. Over 8 eV ε₁ often grazes zero, so the plasmon can be many eV wide, and another zero could have counted. Its energy hasn't been tested against measurement.", "The remaining notes are on the crystal's structure and ground state.", "r²SCAN puts the magnetic metals Cr, Fe and Co too low in energy beside many of their compounds, so one that has been made can seem unstable, most of all where that element is among its competing phases.", "r²SCAN can give a metal moments that are too large, or that the real one lacks, and can choose the wrong order.", "r²SCAN's large moments on Mn made several metals' volumes over 5% too large in our tests."], "caution": "The crystal's structure or ground state is in some doubt; see the notes after the results.", "structure": {"cell": {"a": 2.853, "c": 8.674}, "sites": [["Mn", "2a", 0, 0, 0], ["Co", "4e", 0, 0, 0.3243]], "relaxed_in": "r²SCAN", "starting_structure": "a calculated one from the Alexandria database"}, "values": {"unscreened_plasma_energy_of_free_electrons_eV": 5.39, "least_unscreened_plasma_energy_over_polarisations_eV": 5.21, "polarisation_of_plasmon_and_onset": "none, as they are those of the mean ε", "lowest_plasmon_eV": 15.76, "interband_onset_eV": null, "reflectance_percent": {"450 nm": 51, "550 nm": 53, "633 nm": 58, "650 nm": 58}, "permittivity_at_633_nm": {"ε1": -2.5, "ε2": 21}, "dip_in_reflectance": {"wavelength_nm": 500, "reflectance_percent": 51}, "interband_ε2": {"0.5 eV": 49, "0.75 eV": 37, "1 eV": 27, "1.25 eV": 23, "1.5 eV": 21, "2 eV": 20, "3 eV": 18, "5 eV": 6.8}, "plasmonic_quality_−ε1/ε2_at_633_nm": 0.12, "colour_CIELAB": {"L*": 78, "a*": 3, "b*": 2, "C*": 3}, "sunlight_absorbed_by_an_opaque_piece_percent": 40, "daylight_through_a_10_nm_film_percent": 24, "width_of_hyperbolic_range_eV": 0.0, "absorption_of_a_small_sphere_in_water_um2_per_um3": {"400 to 700 nm": 14, "700 to 1350 nm": 5.7}, "mean_interband_ε2_from_800_to_2500_nm": 30}, "ground_state": {"method": "r²SCAN", "program": "dft", "energy_above_hull_meV_per_atom": 13, "magnetic_order": "ferromagnetic"}, "notes_on_the_results": {"notes": ["The free electrons' plasma energy is 5.39 eV (5.2 across c and 5.7 along c). The mean ε₁ first rises through zero at 1.50 eV, but with an ε₂ of 22 that is too damped to count as a plasmon. The lowest zero that is sharp, or has little loss, is the plasmon at 15.76 eV.", "Up to 8 eV, the mean ε₂ of the transitions between bands has a local peak of 50 at 0.5 eV. It is already over 1 at 0.3 eV, the lowest energy that is looked at, so no onset is given. A clear window, in which it stays under 1 just above the plasmon, is looked for only where the plasmon lies under 5 eV.", "At 633 nm, by axis, ε is −6.1 + 20i across c and 4.6 + 22i along c. Depending on the polarisation, it reflects 60% across c and 52% along c, a contrast of 8 points.", "The absorption of a small sphere of it in water has no strong, clear peak between 0.5 and 5 eV, but rises to 78 μm² per μm³ by 5 eV. The sphere's plasmon needs ε₁ near −3.5 and a small ε₂.", "From 1.31 eV to 2.47 eV, ε₁ is negative for one polarisation and positive for another, and that is the widest of several such stretches. But to count as hyperbolic it has to be larger in size than ε₂ in both, and no such range is 0.05 eV wide. Within that stretch it comes nearest at 1.87 eV, where ε is −6.0 + 25i across c and 5.4 + 22i along c.", "The remaining notes are on the crystal's structure and ground state.", "The crystal's relaxation moved far from the starting structure.", "The crystal's relaxation began in space group Immm with 3 atoms in the primitive cell, and ended within 0.03 Å of the higher symmetry of space group I4/mmm.", "The crystal lies 13 meV per atom above another structure of this formula, one from our own calculations in space group Cmmm."]}, "run_times": {"this_property": ["r²SCAN single point with independent-particle optics (3 atoms, 6,561 k-points, 57 bands, k·p interpolation between the k-points, spin-polarised): 2.3 min on 4 vCPUs (AMD EPYC)."]}}